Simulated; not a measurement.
{"series": "Co in place of Si at the grain boundaries of MoSi2 (C11b)", "what_changes": "the boundary", "about": "These values are gathered from the members' own records, and the series may have further members that aren't given here. A pair of members is compared in the methods that have both. The methods disagree on it if two put it in opposite orders, each by more than any stated margin, and it's otherwise too close to tell if one is within that margin. Signs are counted likewise. A percentage is null where the mean size is within the margin. Agreement between methods doesn't show that they're right.", "quantities": [{"quantity": "segregation energy, in eV: the guest's lowest form at the boundary less its lowest in the bulk, so negative where it's bound", "methods_and_checks": [{"for": ["(211) twin boundary", "(114)[1-10] symmetric tilt boundary"], "about": "r²SCAN relaxations, from a learned potential's search, with the other methods as single points on those structures, scaled to their own lattices. They're at 0 K, with one guest in a small periodic cell. A guest is kept to its named sort of site, in the bulk too, though it may prefer another. In our tests on 6 cases in conducting compounds, twice the area moved the lowest segregation energy by 0.03 eV on average (3% of the mean size, and at most 0.05 eV), and the change in the work of separation by 0.02 eV on average (2% of the mean size, and at most 0.03 eV). Harder searches on other potentials found a form over 0.05 eV lower, in the bulk or at the boundary, in 1 of 20 random cases, and on the faces in 1 of 20. The wider cells were of NiAl, RuAl and TiN, the searches were in those, ZrN and TaN, and neither had a silicide or an antisite. The perfect crystal's energy, from which a segregation energy counts, is corrected to a cell of 432 sites, by a method's own change there, or else by that of r²SCAN (or RPBE, for RPBE+D4). In MoSi2 and WSi2 a defect's energy can converge slowly with the cell's size. So a weak binding's sign may differ at a lower coverage. Too few measurements could be compared to pass or fail our segregation energies in conducting compounds. Against the only one, a loosely measured free energy in NiAl, r²SCAN bound the guest too strongly, by 438% of the measured size."}, {"for": ["(112)[1-10] symmetric tilt boundary"], "about": "r²SCAN relaxations, from a learned potential's search, with the other methods as single points on those structures, scaled to their own lattices. They're at 0 K, with one guest in a small periodic cell. A guest is kept to its named sort of site, in the bulk too, though it may prefer another. In our tests on 6 cases in conducting compounds, twice the area moved the lowest segregation energy by 0.03 eV on average (3% of the mean size, and at most 0.05 eV), and the change in the work of separation by 0.02 eV on average (2% of the mean size, and at most 0.03 eV). Harder searches on other potentials found a form over 0.05 eV lower, in the bulk or at the boundary, in 1 of 20 random cases, and on the faces in 1 of 20. The wider cells were of NiAl, RuAl and TiN, the searches were in those, ZrN and TaN, and neither had a silicide or an antisite. In MoSi2 and WSi2 a defect's energy can converge slowly with the cell's size. So a weak binding's sign may differ at a lower coverage. For Si sites at this twin the two cells' errors mostly cancel, so the perfect crystal's usual cell is kept. Too few measurements could be compared to pass or fail our segregation energies in conducting compounds. Against the only one, a loosely measured free energy in NiAl, r²SCAN bound the guest too strongly, by 438% of the measured size."}], "members": [{"member": "(211) twin boundary", "r²SCAN": -2.0, "PBEsol": -2.43, "RPBE": -2.15}, {"member": "(112)[1-10] symmetric tilt boundary", "r²SCAN": -1.1, "PBEsol": -1.43, "RPBE": -1.25}, {"member": "(114)[1-10] symmetric tilt boundary", "r²SCAN": -2.69, "PBEsol": -3.15, "RPBE": -2.81}], "agreement": {"margin": 0.05, "PBEsol against r²SCAN": {"on_each_member's_sign": {"agree": 3, "disagree": 0}, "on_each_pair's_order": {"agree": 3, "disagree": 0}, "mean_difference": -0.407, "mean_absolute_difference_as_percent_of_the_mean_size": 21.1, "mean_absolute_difference_in_changes_between_members_as_percent_of_their_mean_size": 8.2}, "RPBE against r²SCAN": {"on_each_member's_sign": {"agree": 3, "disagree": 0}, "on_each_pair's_order": {"agree": 3, "disagree": 0}, "mean_difference": -0.14, "mean_absolute_difference_as_percent_of_the_mean_size": 7.3, "mean_absolute_difference_in_changes_between_members_as_percent_of_their_mean_size": 1.9}}}, {"quantity": "change in the ideal work of separation, in eV for each guest, when the boundary is parted into two free faces, with the guest in its lowest form on or just under either face", "methods_and_checks": ["r²SCAN relaxations, from a learned potential's search, with the other methods as single points on those structures, scaled to their own lattices. They're at 0 K, with one guest in a small periodic cell. A guest is kept to its named sort of site, in the bulk too, though it may prefer another. In our tests on 6 cases in conducting compounds, twice the area moved the lowest segregation energy by 0.03 eV on average (3% of the mean size, and at most 0.05 eV), and the change in the work of separation by 0.02 eV on average (2% of the mean size, and at most 0.03 eV). Harder searches on other potentials found a form over 0.05 eV lower, in the bulk or at the boundary, in 1 of 20 random cases, and on the faces in 1 of 20. The wider cells were of NiAl, RuAl and TiN, the searches were in those, ZrN and TaN, and neither had a silicide or an antisite. Too few measurements could be compared to pass or fail our changes to cohesion in conducting compounds. r²SCAN had the right sign for 0 of 2 guests that mechanical tests find to strengthen NiAl's boundaries, or for 2 of 2 with the guest left where the cut finds it. No other compound was checked."], "members": [{"member": "(211) twin boundary", "r²SCAN": 0.94, "PBEsol": 1.21, "RPBE": 1.02}, {"member": "(112)[1-10] symmetric tilt boundary", "r²SCAN": 0.13, "PBEsol": 0.29, "RPBE": 0.21}, {"member": "(114)[1-10] symmetric tilt boundary", "note": "In r²SCAN, on the faces, the cell without the guest is magnetic, which may be an artefact. So its faces are metastable, and the value of a guest that disturbs them is unsure by up to about 0.4 eV.", "r²SCAN": 1.48, "PBEsol": 1.51, "RPBE": 1.42}], "agreement": {"margin": 0.05, "PBEsol against r²SCAN": {"on_each_member's_sign": {"agree": 3, "disagree": 0}, "on_each_pair's_order": {"agree": 3, "disagree": 0}, "mean_difference": 0.153, "mean_absolute_difference_as_percent_of_the_mean_size": 18.0, "mean_absolute_difference_in_changes_between_members_as_percent_of_their_mean_size": 17.8}, "RPBE against r²SCAN": {"on_each_member's_sign": {"agree": 3, "disagree": 0}, "on_each_pair's_order": {"agree": 3, "disagree": 0}, "mean_difference": 0.0333, "mean_absolute_difference_as_percent_of_the_mean_size": 8.6, "mean_absolute_difference_in_changes_between_members_as_percent_of_their_mean_size": 10.4}}}]}